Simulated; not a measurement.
{"formula": "Na2ZnInF8", "space_group": "P2/m", "property": "band gap", "method": {"name": "HSE06, without phonons or spin–orbit coupling", "program": "dft", "known_error": "We have no test on such magnets, and in our tests on 44 magnetic insulators of 3d metals HSE06 missed the measured gap by 0.7 eV on average."}, "notes": ["Whether the gap is direct is judged in the zone of the magnetic cell, which is twice as large as the crystal's primitive cell and folds its bands.", "HSE06 with spin–orbit coupling isn't set up here for magnets.", "Spin–orbit coupling, which is left out, may change this gap.", "The remaining notes are on the crystal's structure and ground state.", "r²SCAN can choose the wrong magnetic order, or give one to a crystal that really has none."], "structure": {"cell": {"a": 4.978, "b": 6.491, "c": 4.976, "beta": 91.82}, "sites": [["Na", "2i", 0, 0.2448, 0], ["Zn", "1g", 0.5, 0, 0.5], ["In", "1h", 0.5, 0.5, 0.5], ["F", "2m", 0.2319, 0, 0.2406], ["F", "2n", 0.2054, 0.5, 0.2135], ["F", "4o", 0.322, 0.2379, 0.685]], "relaxed_in": "r²SCAN", "starting_structure": "a calculated one from the Alexandria database"}, "values": {"band_gap_eV": 1.84, "gap_type": "direct", "least_direct_gap_eV": 1.84, "band_gap_with_spin_orbit_eV": null, "sizes_of_the_largest_moments_within_atomic_spheres_μB": {"Zn": 0.31, "F": 0.22}}, "ground_state": {"method": "r²SCAN", "program": "dft", "energy_above_hull_meV_per_atom": 40, "band_gap_eV": 0.6, "magnetic_order": "antiferromagnetic"}, "notes_on_the_results": {"notes": ["The remaining notes are on the crystal's structure and ground state.", "The crystal's structure is within 0.1 Å of space group Cmmm."]}, "run_times": {"this_property": ["HSE06 single point with band energies (24 atoms, 30 k-points, bands at 10 k-points, spin-polarised): 92 s on 16 vCPUs (Intel Xeon)."]}}